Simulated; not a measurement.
{"formula": "Fe3CoAs4", "space_group": "Pm", "property": "plasma frequency and Fermi velocity", "method": {"name": "r²SCAN", "program": "The DFT code and BoltzTraP2 26.3.1", "known_error": "In our tests on 28 metals, its plasma frequencies missed the measured ones by 13% in the median and were mostly too high, most of all in the magnets Fe and FeSn, at 1.7 and 2.6 times the measured."}, "notes": ["BoltzTraP2 interpolated the bands from 675 irreducible k-points. The sums over the Fermi surface are at 300 K, without spin–orbit coupling. The plasma frequency is Drude's, unscreened. All electrons are taken to have one mean free path λ, which isn't calculated. Correlations that make electrons heavier are left out.", "These are the figures of the magnetic order that is given, and can change much with that order.", "The remaining notes are on the crystal's structure and ground state.", "r²SCAN puts the magnetic metals Cr, Fe and Co too low in energy beside many of their compounds, so one that has been made can seem unstable, most of all where that element is among its competing phases.", "r²SCAN can give a metal moments that are too large, or that the real one lacks, and can choose the wrong order."], "caution": "The crystal's structure or ground state is in some doubt; see the notes after the results.", "structure": {"cell": {"a": 5.445, "b": 3.389, "c": 6.018, "beta": 90.31}, "sites": [["Fe", "1a", 0, 0, 0], ["Fe", "1a", 0.4984, 0, 0.9036], ["Fe", "1b", 0.0077, 0.5, 0.4068], ["Co", "1b", 0.5054, 0.5, 0.4897], ["As", "1a", 0.3012, 0, 0.2844], ["As", "1a", 0.7902, 0, 0.6192], ["As", "1b", 0.2103, 0.5, 0.773], ["As", "1b", 0.7071, 0.5, 0.1267]], "relaxed_in": "r²SCAN", "starting_structure": "a guess, made by putting other elements into another crystal's structure, and relaxing or resizing it with learned potentials"}, "values": {"plasma_frequency_eV": 1.79, "rms_fermi_velocity_1e5_m_per_s": 2.29, "resistivity_times_mean_free_path_1e-16_ohm_m2": 39.3, "lowest_plasma_frequency_eV": 0.99, "highest_plasma_frequency_eV": 2.08, "resistivity_times_mean_free_path_along_best_axis_1e-16_ohm_m2": 30.1, "resistivity_times_mean_free_path_along_worst_axis_1e-16_ohm_m2": 98.5}, "ground_state": {"method": "r²SCAN", "program": "dft", "energy_above_hull_meV_per_atom": 61, "magnetic_order": "antiferromagnetic", "kind_of_order_is_decided_in_this_method": false}, "notes_on_the_results": {"notes": ["The plasma frequency is 2.08 eV along b, 2.07 along a and 0.99 along c, with a root mean square of 1.79. On their own k-mesh, these sums have 0.32 states per eV and atom at the Fermi level.", "The resistivity times λ is 30.1 × 10⁻¹⁶ Ω m² along a, 30.3 along b and 98.5 along c, with a harmonic mean of 39.3.", "The remaining notes are on the crystal's structure and ground state.", "The magnetic order is undecided, since the lowest states are too close to rank with confidence."]}, "run_times": {"this_property": ["r²SCAN single point with band energies, 6 runs (16 atoms, 396 k-points, spin-polarised): from 77 s (bands at 96 k-points) to 2.3 min (bands at 338 k-points) on 16 vCPUs (AMD EPYC), summing to 12 min.", "BoltzTraP2, band interpolation and Boltzmann transport, 3 runs (16 atoms, 18 bands): from 4 s (96 irreducible k-points) to 6 s (675 irreducible k-points) on 4 vCPUs (AMD EPYC), summing to 15 s.", "Together these used 3.1 vCPU-hours."]}}